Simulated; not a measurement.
{"formula": "Nb9MoO25", "space_group": "C2", "property": "surface energy and work function", "of": {"face": "(1 0 -1)", "termination": "half a plane of O, with NbO at 0.50 Å beneath it as cut"}, "method": {"name": "r²SCAN+U (U = 2.7 eV on Mo) on a slab", "program": "dft", "known_error": "In our r²SCAN tests on four faces of Fe and Ni, work functions were 0.25 to 1.0 eV too low, and Fe's mean surface energy matched measurement; other magnets' are untested. No slab in those tests had a U."}, "notes": ["The slab was started in the crystal's magnetic order, and no other was tried at the face.", "The surface stress is rough: in our test on one face of a metal, it went from 0.8 to 1.9 N/m with the mesh and the thickness.", "The cut leaves half of one plane on each side, and a face that ends in a whole plane can have very different values.", "The cut breaks 13.2 Nb–O (1.85 to 2.30 Å) bonds per nm², for the two new faces together.", "With a U, the d or f electrons at a face may have several states, and no other was sought.", "The remaining notes are on the crystal's structure and ground state.", "r²SCAN+U can choose the wrong magnetic order, or give one to a crystal that really has none."], "caution": "Some of these results are doubtful; see the notes after them.", "structure": {"cell": {"a": 22.481, "b": 3.821, "c": 15.897, "beta": 135}, "sites": [["Nb", "2a", 0, 0, 0], ["Nb", "4c", 0.0971, 0.9725, 0.3181], ["Nb", "4c", 0.124, 0.9639, 0.807], ["Nb", "4c", 0.183, 0.476, 0.559], ["Nb", "4c", 0.2209, 0.9678, 0.1238], ["Mo", "2b", 0, 0.2199, 0.5], ["O", "2a", 0, 0.479, 0], ["O", "4c", 0.0154, 0.9693, 0.7365], ["O", "4c", 0.0498, 0.9753, 0.1672], ["O", "4c", 0.0568, 0.4707, 0.4827], ["O", "4c", 0.074, 0.9693, 0.6308], ["O", "4c", 0.1112, 0.472, 0.3634], ["O", "4c", 0.1173, 0.9722, 0.0675], ["O", "4c", 0.1484, 0.4675, 0.8072], ["O", "4c", 0.1588, 0.9724, 0.5104], ["O", "4c", 0.1768, 0.9683, 0.9636], ["O", "4c", 0.2132, 0.9711, 0.39], ["O", "4c", 0.2211, 0.4701, 0.7057], ["O", "4c", 0.2478, 0.9681, 0.859]], "relaxed_in": "r²SCAN+U (U = 2.7 eV on Mo)", "starting_structure": "a guess, made by putting other elements into another crystal's structure, and relaxing or resizing it with learned potentials", "slab": {"atoms": 70, "thickness_A": 15.9, "surface_cell": {"a": 3.82, "b": 15.9, "gamma": 90.0}}}, "values": {"surface_energy_J_per_m2": 0.85, "work_function_eV": null, "tensile_surface_stress_averaged_over_directions_N_per_m": 1.7, "outer_atoms_move_out_from_slab_middle_A": {"O": -0.27}}, "ground_state": {"method": "r²SCAN+U", "program": "dft", "energy_above_hull_meV_per_atom": 15, "magnetic_order": "ferromagnetic", "kind_of_order_is_decided_in_this_method": false}, "notes_on_the_results": {"notes": ["The crystal has next to no gap, but the slab has one of 0.99 eV, and its Fermi level is taken at the middle of that. So its levels are unreliable, and aren't given as values.", "By its gap, even the slab's middle seems to have lost the crystal's carriers. So the surface energy and stress may depend on the slab's thickness, and needn't be a thick crystal's.", "Relaxing moves O atoms by up to 2.0 Å, so the values are of a face that has rearranged, and may no longer end as it was cut.", "The slab is bare and stoichiometric. A learned potential (PET-OMat) chose its cut and starting positions, from which r²SCAN+U relaxed it. A reconstruction may have been missed, and no other thickness was tried.", "Another cut of this face gives 0.92 J/m².", "The remaining notes are on the crystal's structure and ground state.", "The ground state's Fermi level lies about 0.2 eV above a gap of about 2.7 eV, with 1 electron between them for every 35 atoms. A functional without exact exchange, or a high symmetry, can spread out a carrier that the real crystal traps.", "The crystal comes out as a metal with its U, which suits insulators: a U favours moments, and an order of charges or orbitals that would open a gap can be missed."]}, "run_times": {"this_property": ["The learned potential PET-OMat, first guess at the structure, which DFT may not use (35 atoms): 9 s on 4 vCPUs (AMD EPYC).", "The learned potential PET-OMat, screening and relaxations of candidate slabs, 5 runs: from 2.3 min (at most 96 atoms, 1 face) to 7.7 min (at most 174 atoms, 9 faces) on 16 vCPUs, summing to 20 min.", "r²SCAN+U relaxation in a fixed cell, 6 runs (spin-polarised, cell with vacuum): from 3.1 min (35 atoms, 40 k-points, 8 steps) to 21 min (70 atoms, 30 k-points, 13 steps) on 16 vCPUs (Intel Xeon), summing to 58 min.", "r²SCAN+U single point, 9 runs (spin-polarised): from 3.5 min (35 atoms, 450 k-points) to 14 min (35 atoms, 540 k-points) on 16 vCPUs, summing to 66 min.", "r²SCAN+U single point with band energies, 2 runs (70 atoms, 60 k-points, bands at 21 k-points, spin-polarised, cell with vacuum): 4.8 to 10 min each on 16 vCPUs.", "Together these used 42 vCPU-hours.", "These runs were for 6 cuts of its faces together."]}}